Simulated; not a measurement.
{"step": "Si–Cl + H₂O → Si–OH + HCl", "site": "a dangling bond on Si, backed by two Si and one Ge (a centre of the Pb family)", "place": "0.9 Å into the Si₀.₇₅Ge₀.₂₅ from interface 1, strained Si₀.₇₅Ge₀.₂₅(001) under SiO₂", "stack": "SiO₂ on strained Si₀.₇₅Ge₀.₂₅(001)", "series": ["water at one passivated site (at H106, a dangling bond on Si, backed by two Si and one Ge (a centre of the Pb family)) in a stack of SiO₂ on strained Si₀.₇₅Ge₀.₂₅(001), by the passivant", "the step X–Cl + H₂O → X–OH + HCl (X is the site's own atom), at the dangling bonds in a stack of SiO₂ on strained Si₀.₇₅Ge₀.₂₅(001)", "X–Cl + H₂O → X–OH + HCl (X is the site's own atom), at the dangling bond that H106 leaves in a stack of SiO₂ on Si(001) (model 3), and in stacks of the same bonding, by the channel's share of Ge"], "model": "The clean cell has 208 atoms and is 10.9 × 10.9 Å in the plane. It repeats 18 Å of Si₀.₇₅Ge₀.₂₅ and 12 Å of amorphous SiO₂, with no vacuum. In the plane the Si₀.₇₅Ge₀.₂₅ has r²SCAN's lattice constant of Si (a = 5.444 Å). The alloy is ordered, but its atoms that bond to the film's anions are all Si, and so are those that bear H. Its band edges are those of a 16-atom cell of another order, which in r²SCAN lay within 0.06 eV (about 10% of the gap) of the mean of six random 64-atom ones. The film is one small, fully bonded network of about 2.2 g/cm³, which stands in for the glass. The channel's atoms with one, two and three bonds to O number 2, 5 and 2 at interface 1, and 2, 5 and 0 at interface 2. The cell has the bonds of a model of SiO₂ on Si(001). That is one of 48 networks that were annealed by switching bonds under a model of springs, with six H atoms on chosen sorts of site. The learned potential PET-MAD relaxed the lowest, and r²SCAN chose among eight for a low energy, a clean gap, a small field in the channel and a usual density. The cell was aged until 47 anneals and pushes with PET-MAD proposed nothing that r²SCAN put 0.01 eV lower. r²SCAN then relaxed its atoms and its period. A real interface has many local structures, and this is only one. The disorder of so small a cell leaves a built-in field of about 0.5 V/nm in the film, in HSE06, which shifts its levels with depth. The alloy's order has two planes of pure Si and two of half Ge in turn, which a trend with depth will follow. The three planes beside interface 2 have no Ge.", "method": "Plane-wave PAW DFT in our DFT code, with waves that fade out about a cutoff of 510 eV and end at 561, the one k-point (¼, ¼, ¼) and 0.01 eV of Gaussian smearing. A model of springs sketched routes for this step, with its possible partners and the sides from which they meet. A learned potential followed those, and proposed 4 routes. The meta-GGA r²SCAN took a single point at each one's top, and relaxed the ends of each, with all atoms free in a fixed lattice. It ran a climbing-image nudged elastic band of five inner images on 1 of them. The screened hybrid HSE06 then relaxed that route's ends and band again. The values in the double range-separated hybrid HISS are single points on HSE06's structures. The values in r²SCAN+rVV10 and the GGA RPBE are single points on r²SCAN's structures. The periodic images of each stage's fitted dipole are removed by this study's own model of layered dielectrics. Every functional's start, top and end were solved with a search for lower electronic states. This is one step at one site of one model, and another mechanism can be lower. The energies have no vibrations, tunnelling or temperature.", "known_errors": "Against 10 measured activation energies of H₂'s reaction with dangling bonds and of the H's loss, with zero-point terms, HSE06 was 0.35 eV off on average (16% of their size). That missed our marks, but beat predicting no change between like cases. The others' mean misses were: HISS 0.36 eV (17%), r²SCAN 0.39 eV (18%). At the Si and Ge of a channel, its barriers counted from H₂ in the gas were on average 0.33 eV too low (21%), and its energies to free an H atom 0.48 eV too high (18%). Some of the measured barriers count from H₂ dissolved in the oxide, which could move that first error by 0.1 eV (6%) either way. Those are all in Si, SiGe, SiC or SiO₂, and no other material's, passivant's or step's energy was checked. In 162 cases drawn at random, a wider search from another seed found a top over 0.1 eV lower in r²SCAN for 11, by up to 1.05 eV (65% of its barrier). In 124 cases, VASP's r²SCAN barrier on the same structures differed by 0.01 eV on average (0.9%). A site alone was relaxed once from the clean stack's structure, with no search for lower forms. ", "conventions": "The reaction energy is the end's less the start's. Each is this route's own local minimum, with the reactants or the products side by side, and their lowest form can lie well under it. Atoms keep their numbers in the clean stack, but for added ones and the site's own H, which follow those, and z runs across the layers. Each near atom is given in one periodic image, so a bond may cross the cell's edge. An IAO charge is an atom's charge in our DFT code's intrinsic atomic orbitals.", "bonds_in_HSE06": {"broken": ["Si100–Cl209", "O210–H212"], "formed": ["Si100–O210", "Cl209–H212"]}, "barrier_eV": {"HSE06": 0.66, "HISS": 0.72, "r²SCAN": 0.67, "r²SCAN+rVV10": 0.67, "RPBE": 0.63}, "reverse_barrier_eV": {"HSE06": 0.19, "HISS": 0.27, "r²SCAN": 0.2, "r²SCAN+rVV10": 0.18, "RPBE": 0.12}, "reaction_energy_eV": {"HSE06": 0.47, "HISS": 0.45, "r²SCAN": 0.48, "r²SCAN+rVV10": 0.49, "RPBE": 0.51}, "eV over the neutral passivated site alone and H₂O in the gas": {"start": {"HSE06": 0.34, "HISS": 0.28, "r²SCAN": 0.08, "r²SCAN+rVV10": -0.14, "RPBE": 0.84}, "top": {"HSE06": 1.0, "HISS": 1.0, "r²SCAN": 0.76, "r²SCAN+rVV10": 0.53, "RPBE": 1.47}, "end": {"HSE06": 0.81, "HISS": 0.73, "r²SCAN": 0.56, "r²SCAN+rVV10": 0.35, "RPBE": 1.35}}, "agreement_of_the_functionals": {"spread_of_the_barrier": "0.09 eV, or 14% of HSE06's barrier", "all_give_the_reaction_energy_one_sign": true}, "paths": {"HSE06": {"distance_along_it_angstrom": [0.0, 0.89, 1.59, 2.38, 3.29, 4.17, 4.93], "uncorrected_energy_eV": [0.0, 0.11, 0.33, 0.52, 0.66, 0.53, 0.47], "lengths_angstrom": {"Si100–Cl209": [2.1, 2.1, 2.13, 2.21, 2.56, 3.1, 3.28], "Si100–O210": [3.43, 2.91, 2.35, 1.99, 1.83, 1.72, 1.67], "Cl209–H212": [2.36, 2.64, 2.63, 2.29, 1.86, 1.51, 1.35], "O210–H212": [0.96, 0.96, 0.97, 0.97, 1.01, 1.18, 1.45]}}, "r²SCAN": {"distance_along_it_angstrom": [0.0, 0.82, 1.67, 2.43, 3.24, 4.15, 4.92], "uncorrected_energy_eV": [0.0, 0.1, 0.37, 0.55, 0.68, 0.53, 0.48], "lengths_angstrom": {"Si100–Cl209": [2.11, 2.11, 2.15, 2.24, 2.57, 3.11, 3.27], "Si100–O210": [3.43, 3.03, 2.34, 2.0, 1.84, 1.71, 1.68], "Cl209–H212": [2.38, 2.57, 2.6, 2.27, 1.87, 1.46, 1.36], "O210–H212": [0.96, 0.96, 0.97, 0.98, 1.01, 1.25, 1.43]}}}, "hydrogen's_vibrations_in_r²SCAN": {"moving_atoms_with_all_others_held": ["H212"], "harmonic_modes_per_cm": {"start": [421, 1089, 3719], "top": [708, 1220, 2787], "end": [671, 856, 1864]}, "note": "The top's unstable mode needs atoms that are held here, so it isn't among these, and the top's zero-point term keeps a mode too many.", "zero_point_energy_to_add_eV": {"barrier": {"H": -0.032, "D": -0.023}, "reverse_barrier": {"H": 0.082, "D": 0.058}, "reaction_energy": {"H": -0.114, "D": -0.081}}}, "rates": {"about": "Estimates as (kT/h) exp(−barrier/kT), with any zero-point term above, and with no entropy or tunnelling. They are for atoms that already lie as at that end, so the supply of a reactant isn't in them. A barrier under 0.15 eV has none, nor has a path with no top between its ends, or an end that is held or that lies over a dip. The isotope ratio is from the harmonic partition functions of the modes above. An error of 0.1 eV is a factor of 18 at 125 °C, and of 6 at 400 °C.", "forward at 125 °C": {"log10_per_second": {"HSE06": 5.0, "HISS": 4.2, "r²SCAN": 4.8, "r²SCAN+rVV10": 4.8, "RPBE": 5.3}, "spread_in_decades": 1.1, "rate_over_that_with_D_for_every_moving_H": 1.4}, "forward at 400 °C": {"log10_per_second": {"HSE06": 8.4, "HISS": 8.0, "r²SCAN": 8.4, "r²SCAN+rVV10": 8.4, "RPBE": 8.7}, "spread_in_decades": 0.7, "rate_over_that_with_D_for_every_moving_H": 1.3}, "reverse at 125 °C": {"log10_per_second": {"HSE06": 9.5, "HISS": 8.5, "r²SCAN": 9.3, "r²SCAN+rVV10": 9.6, "RPBE": 10.4}, "spread_in_decades": 1.9, "rate_over_that_with_D_for_every_moving_H": 0.5}, "reverse at 400 °C": {"log10_per_second": {"HSE06": 11.1, "HISS": 10.5, "r²SCAN": 11.0, "r²SCAN+rVV10": 11.2, "RPBE": 11.6}, "spread_in_decades": 1.1, "rate_over_that_with_D_for_every_moving_H": 0.7}}, "electrons_in_HSE06": {"gap of Si₀.₇₅Ge₀.₂₅, eV": 0.91, "start": {"iao_charges": {"Cl209": -0.27, "O210": -0.78, "H211": 0.38, "H212": 0.37, "Si100": 0.26}}, "top": {"iao_charges": {"Cl209": -0.48, "O210": -0.66, "H211": 0.39, "H212": 0.38, "Si100": 0.45}}, "end": {"iao_charges": {"Cl209": -0.26, "O210": -0.77, "H211": 0.39, "H212": 0.26, "Si100": 0.51}, "localised orbitals over the valence edge of Si₀.₇₅Ge₀.₂₅": [{"eV": -3.37, "spin": "both", "filling": 1.0, "largest_shares": {"Cl209": 0.23, "O192": 0.04}}]}}, "ends_in_HSE06": {"start": [{"atom": "Cl209", "bonds_angstrom": {"Si100": 2.095}}, {"atom": "O210", "bonds_angstrom": {"H212": 0.957, "H211": 0.967}, "bond_angles_degrees": [104.0]}, {"atom": "H211", "bonds_angstrom": {"O210": 0.967}}, {"atom": "H212", "bonds_angstrom": {"O210": 0.957}}, {"atom": "Si100", "bonds_angstrom": {"Cl209": 2.095, "Si105": 2.297, "Si92": 2.303, "Ge93": 2.423}, "bond_angles_degrees": [99.8, 100.2, 102.0, 113.3, 120.8, 121.2]}], "end": [{"atom": "Cl209", "bonds_angstrom": {"H212": 1.348}}, {"atom": "O210", "bonds_angstrom": {"H211": 0.968, "Si100": 1.671}, "bond_angles_degrees": [127.8]}, {"atom": "H211", "bonds_angstrom": {"O210": 0.968}}, {"atom": "H212", "bonds_angstrom": {"Cl209": 1.348}}, {"atom": "Si100", "bonds_angstrom": {"O210": 1.671, "Si105": 2.332, "Si92": 2.342, "Ge93": 2.369}, "bond_angles_degrees": [101.8, 104.7, 107.9, 113.4, 113.7, 114.2]}]}, "near_atoms_in_HSE06_angstrom": {"start": {"H212": [0.97, 0.7, 0.23], "O210": [1.17, 1.49, -0.26], "H211": [0.31, 1.89, -0.44], "Cl209": [-0.67, -0.87, -0.46], "Si100": [0.84, -1.58, -1.73], "O172": [1.49, 0.61, 2.36], "O108": [-0.97, 2.63, -1.39], "O197": [-2.95, 1.22, -0.06], "O174": [2.71, -1.16, 0.67], "O107": [-2.18, 0.89, -2.55], "Si105": [2.25, -2.51, -0.17], "Si135": [2.49, -0.65, 2.21], "Si97": [-2.48, 1.99, -1.4], "O192": [-2.47, -0.17, 2.11], "O157": [0.09, 2.81, 2.45], "Si127": [1.56, 2.2, 2.67], "Ge93": [2.37, -0.07, -2.84], "O206": [1.82, -1.88, 3.02], "Si92": [-0.35, -2.92, -3.18], "O200": [1.68, -3.53, 0.98], "O171": [3.83, 1.99, -0.39], "Si90": [-0.16, 2.9, -2.87], "O203": [1.98, 4.02, -0.47], "O188": [2.68, 2.93, 1.79], "Si117": [1.44, -3.39, 2.58], "Si134": [-3.08, -1.53, 2.76], "Si123": [3.19, 3.29, 0.31], "O190": [-2.07, -3.83, -0.42], "O204": [-2.95, -2.82, 1.8], "Si82": [1.0, 1.31, -4.22], "O183": [-0.09, -3.77, 2.9], "Si98": [1.09, 4.51, -1.74]}, "top, those over 0.1 Å from the start": {"H212": [0.0, 0.0, 0.0], "O210": [0.53, 0.31, -0.8], "H211": [0.07, 1.12, -1.18], "Cl209": [-0.63, -1.7, 0.43], "Si100": [0.9, -1.3, -1.59], "O172": [1.43, 0.67, 2.2], "O108": [-0.81, 2.44, -1.45], "O197": [-2.86, 1.24, 0.0], "O174": [2.86, -1.14, 0.72], "O107": [-2.13, 0.72, -2.43], "Si97": [-2.39, 1.92, -1.38], "O192": [-2.58, -0.17, 2.18], "Ge93": [2.48, -0.1, -2.97], "Si92": [-0.35, -2.74, -2.98], "O200": [1.8, -3.51, 1.0], "O171": [3.64, 1.86, -0.39], "Si90": [-0.13, 2.89, -2.97], "O203": [1.83, 3.78, -0.54], "Si134": [-3.21, -1.54, 2.77], "O190": [-2.18, -4.03, -0.35], "O204": [-3.12, -2.86, 1.83]}, "end, those over 0.1 Å from the start": {"H212": [-0.39, -0.65, 0.26], "O210": [0.05, -0.14, -1.01], "H211": [-0.08, 0.78, -1.31], "Cl209": [-0.5, -1.65, 1.17], "Si100": [0.94, -1.34, -1.76], "O172": [1.39, 0.66, 2.28], "O108": [-0.84, 2.45, -1.42], "Si105": [2.21, -2.41, -0.13], "O192": [-2.65, -0.11, 2.21], "Ge93": [2.51, -0.08, -3.01], "O206": [1.93, -1.83, 3.07], "Si92": [-0.34, -2.8, -3.07], "O200": [1.84, -3.53, 1.03], "O171": [3.61, 1.89, -0.42], "O203": [1.81, 3.83, -0.5], "Si117": [1.54, -3.35, 2.62], "Si134": [-3.27, -1.5, 2.77], "O204": [-3.18, -2.82, 1.83], "O183": [0.02, -3.77, 2.93]}}, "run_times": ["r²SCAN relaxation in our DFT code (208 atoms): 37 s on 16 vCPUs (AMD EPYC).", "r²SCAN single point with a search for lower states in our DFT code, 5 runs (208 to 211 atoms): 97 to 372 s each on 16 vCPUs (AMD EPYC, Intel Xeon, Intel Xeon 6975P-C).", "sketches of the reaction's routes from a model of springs: 3 s on 2 vCPUs (AMD EPYC).", "searches for saddles and their ends with a learned potential, and not DFT (211 atoms): 50 s on one shared H100.", "r²SCAN single point in our DFT code, 4 runs (211 atoms): 32 to 98 s each on 16 vCPUs (AMD EPYC, Intel Xeon).", "r²SCAN relaxation of a reaction's end in our DFT code, 9 runs (208 to 211 atoms): 66 to 902 s each on 16 vCPUs (AMD EPYC, AMD EPYC 9R45, Intel Xeon).", "r²SCAN elastic band in our DFT code (211 atoms): 599 s on 16 vCPUs (AMD EPYC).", "HSE06 relaxation in our DFT code (208 atoms): 221 s on 16 vCPUs (AMD EPYC).", "HSE06 single point with a search for lower states in our DFT code (208 atoms): 34 s on one H100.", "HSE06 relaxation of a reaction's end in our DFT code, 3 runs (208 to 211 atoms): 267 to 374 s each on 16 vCPUs (AMD EPYC, Intel Xeon).", "HSE06 elastic band in our DFT code (211 atoms): 2,236 s on 32 vCPUs (Intel Xeon).", "HSE06 single point with a search for lower states in our DFT code, 4 runs (208 to 211 atoms): 366 to 942 s each on 32 vCPUs (AMD EPYC, Intel Xeon).", "HISS single point with a search for lower states in our DFT code, 4 runs (208 to 211 atoms): 433 to 726 s each on 32 vCPUs (AMD EPYC, AMD EPYC 9755).", "HISS single point with a search for lower states in our DFT code (208 atoms): 58 s on one H200.", "RPBE single point with a search for lower states in our DFT code, 5 runs (208 to 211 atoms): 51 to 156 s each on 16 vCPUs (AMD EPYC, AMD EPYC 9755, Intel Xeon).", "r²SCAN+rVV10 single point with a search for lower states in our DFT code, 5 runs (208 to 211 atoms): 75 to 339 s each on 16 vCPUs (AMD EPYC, AMD EPYC 9R45, Intel Xeon).", "r²SCAN displacements of hydrogen in our DFT code, 3 runs (211 atoms): 115 to 288 s each on 16 vCPUs (AMD EPYC, Intel Xeon)."]}